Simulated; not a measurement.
{"formula": "Ba2Mg12Si7", "space_group": "P-3", "property": "band gap under pressure", "method": {"name": "r²SCAN, from cells of slightly less and more volume with the shape and atoms relaxed, at 0 K", "program": "dft", "known_error": "In our tests of r²SCAN on nine mostly stiff crystals without moments, the gap's dE/d ln V was on average 1.0 eV from the measured one and its dE/dP 7 meV per GPa, though a soft crystal's error per GPa can be many times that."}, "caution": "Some of these results are doubtful; see the notes after them.", "values": {"gap_slope_with_pressure_meV_per_GPa": -7.1, "gap_slope_with_log_volume_eV": 0.38, "least_direct_gap_slope_with_log_volume_eV": 0.8, "hydrostatic_bulk_modulus_GPa": 52.8}, "structure": {"cell": {"a": 11.033, "c": 4.412}, "sites": [["Ba", "2d", "1/3", "2/3", 0.2426], ["Mg", "6g", 0.0509, 0.4291, 0.7481], ["Mg", "6g", 0.1111, 0.2542, 0.2402], ["Si", "1a", 0, 0, 0], ["Si", "6g", 0.1123, 0.7038, 0.7446]], "relaxed_in": "r²SCAN", "starting_structure": "a calculated one from the Alexandria database"}, "ground_state": {"method": "r²SCAN", "program": "dft", "energy_above_hull_meV_per_atom": 15, "band_gap_eV": 0.35, "magnetic_order": "none"}, "notes_on_the_results": {"notes": ["With 1% less and more volume (steps of 0.01 in ln V), and the shape and atoms relaxed, the pressure changes by +0.54 and −0.52 GPa, which is a bulk modulus of 52.8 GPa. Each 1% of volume changes a by 0.32% and c by 0.36%.", "The r²SCAN gap changes by −4 meV when squeezed and by +3 meV when stretched, so dE/d ln V is 0.38 eV and dE/dP is −7.1 meV per GPa.", "The least direct gap changes by −7 meV when squeezed and by +9 meV when stretched, so its dE/d ln V is 0.80 eV and its dE/dP is −15.1 meV per GPa.", "A slope of under 1 eV in the volume is within the method's error, so even its sign is unsure.", "The remaining notes are on the crystal's structure and ground state.", "Another structure of this formula, one built by analogy with a form of Ba₂Mg₁₂Pt₇, in space group P-6, lies 10 meV per atom below the crystal.", "In r²SCAN, a gap as narrow as this crystal's is often half the real one, or less."]}, "run_times": {"this_property": ["r²SCAN relaxation in a fixed cell, 5 runs (21 atoms, 84 k-points): from 10 s (1 step) to 22 s (3 steps) on 16 vCPUs (AMD EPYC), summing to 70 s.", "r²SCAN single point with band energies, 3 runs (21 atoms, 60 k-points, bands at 33 k-points): 11 to 12 s each on 16 vCPUs (AMD EPYC), summing to 34 s.", "Together these used 28 vCPU-minutes."]}}